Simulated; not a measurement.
{"formula": "GaNbF6", "space_group": "P312", "property": "elastic stiffness", "method": {"name": "r²SCAN, from the stresses under strains of about 1% with the atoms relaxed, at 0 K", "program": "dft", "known_error": "In our tests of r²SCAN on semiconductors and insulators without moments, the bulk modulus was typically 6% from the measured one (167 crystals), and the shear modulus 4%, mostly too high (57)."}, "notes": ["The constants are the independent ones, in Voigt's notation, with x along a and y in the plane of a and b.", "The first three moduli are a polycrystal's, as Hill's means of Reuss's and Voigt's bounds, and they give the sound speeds and the Debye temperature. The hydrostatic bulk modulus is a single crystal's, in the limit of zero pressure. The minimum conductivity is Cahill's estimate of what vibrations alone would carry in the same solid fully disordered, at high temperature, and isn't the crystal's.", "An elastically stable crystal can still have unstable vibrations.", "The remaining notes are on the crystal's structure and ground state.", "The gap of a halide in r²SCAN is typically 25 to 35% too narrow, by our tests."], "caution": "Some of these results are doubtful; see the notes after them.", "structure": {"cell": {"a": 5.3, "c": 5.81}, "sites": [["Ga", "1a", 0, 0, 0], ["Nb", "1d", "1/3", "2/3", 0.5], ["F", "6l", 0.0415, 0.3747, 0.3079]], "relaxed_in": "r²SCAN", "starting_structure": "a calculated one from the Alexandria database"}, "values": {"bulk_modulus_GPa": 11.4, "shear_modulus_GPa": 3.3, "young_modulus_GPa": 9.0, "poisson_ratio": 0.37, "elastically_stable": true, "elastic_constants_GPa": {"C11": 12.0, "C12": 7.7, "C13": 13.1, "C33": 31.3, "C44": 7.9, "C15": 3.1}, "density_g_per_cm3": 3.25, "hydrostatic_bulk_modulus_GPa": 9.2, "bulk_modulus_bounds_GPa": [9.2, 13.7], "shear_modulus_bounds_GPa": [1.6, 5.0], "universal_anisotropy_index": 11, "bulk_over_shear_modulus": 3.47, "young_moduli_along_x_y_z_GPa": [3.1, 3.1, 13.9], "linear_compressibilities_along_x_y_z_per_TPa": [66.6, 66.6, -23.8], "longitudinal_sound_speed_km_per_s": 2.21, "transverse_sound_speed_km_per_s": 1.01, "mean_sound_speed_km_per_s": 1.14, "debye_temperature_K": 130, "minimum_lattice_thermal_conductivity_W_per_m_K": 0.35}, "ground_state": {"method": "r²SCAN", "program": "dft", "energy_above_hull_meV_per_atom": 75, "magnetic_order": "none"}, "notes_on_the_results": {"notes": ["The crystal is so anisotropic that its polycrystal's moduli are only a rough guide.", "Its softest strain costs so little that a small error could make it unstable, so the shear modulus, and all that follows from that, is rough."]}, "run_times": {"this_property": ["r²SCAN relaxation in a fixed cell for the elastic constants, 4 runs (8 atoms, 150 k-points): from 10 s to 13 s (both of those: 6 steps) on 16 vCPUs (AMD EPYC), summing to 46 s.", "r²SCAN relaxation in a fixed cell for the elastic constants (8 atoms, 150 k-points, 1 step): 8 s on 4 vCPUs (AMD EPYC).", "Together these used 13 vCPU-minutes."]}}